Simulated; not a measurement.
{"formula": "LaPt2CuAl", "space_group": "I-4m2", "property": "electric field gradients and quadrupole couplings", "method": {"name": "r²SCAN", "program": "dft", "known_error": "These runs use's own PAW data, which differ from the ground state's."}, "notes": ["The gradients are for atoms at rest. Vzz is the tensor's principal value of largest size. A coupling is the size of eQVzz/h, for the isotope's tabulated quadrupole moment Q (Stone, IAEA, INDC(NDS)-0833, 2021).", "Spin–orbit coupling is left out, which can move the gradients at and beside Pt. In our tests it moved some heavy elements' by next to nothing, and Bi's in Bi₂Se₃ by over half.", "We haven't compared a gradient at Pt with measurement, so the known error doesn't cover it."], "caution": "Some of these results are doubtful; see the notes after them.", "structure": {"cell": {"a": 4.046, "c": 11.649}, "sites": [["La", "2a", 0, 0, 0], ["Pt", "4e", 0, 0, 0.3824], ["Cu", "2c", 0, 0.5, 0.25], ["Al", "2d", 0, 0.5, 0.75]], "relaxed_in": "r²SCAN", "starting_structure": "a calculated one from the Alexandria database"}, "values": {"sites": {"La": {"Vzz_1e21_V_per_m2": 8.8, "asymmetry": 0.0, "isotope": "139La", "quadrupole_coupling_size_MHz": 43.8, "highest_NQR_line_MHz": 9.39}, "Pt": {"Vzz_1e21_V_per_m2": -21.2, "asymmetry": 0.21, "Vzz_axis": "along c (towards a neighbouring Pt)"}, "Cu": {"Vzz_1e21_V_per_m2": 0.41, "asymmetry": 0.0, "isotope": "63Cu", "quadrupole_coupling_size_MHz": 2.21, "highest_NQR_line_MHz": 1.1}, "Al": {"Vzz_1e21_V_per_m2": -0.86, "asymmetry": 0.0, "isotope": "27Al", "quadrupole_coupling_size_MHz": 3.05, "highest_NQR_line_MHz": 0.915}}}, "ground_state": {"method": "r²SCAN", "program": "dft", "energy_above_hull_meV_per_atom": 59, "magnetic_order": "none"}, "notes_on_the_results": {"notes": ["By Löwdin's projections in the DFT code, Pt's d orbitals hold 9.10 electrons, and dxy + dx²−y² − (dxz + dyz)/2 − dz² is +0.03, with z along the axis of Vzz. These counts move charge from anions to cations, so they compare only between sites with like neighbours, and to about 0.03 electron. A positive imbalance makes Vzz more positive, but uneven p orbitals, which aren't counted, often outweigh it.", "The gradient at Pt is what is left of large parts that cancel.", "At La, Cu and Al, a coarser mesh of k-points may change the gradient by up to a quarter, or by 0.04 × 10²¹ V/m² where it is small."]}, "run_times": {"this_property": ["r²SCAN single point with electric field gradients (5 atoms, 4,000 k-points): 1.8 min on 4 vCPUs (Intel Xeon).", "r²SCAN single point with electric field gradients on a coarser k-mesh as a check (5 atoms, 1,944 k-points): 23 s on 4 vCPUs (Intel Xeon).", "r²SCAN single point (5 atoms, 864 k-points): 18 s on 4 vCPUs (AMD EPYC).", "Together these used 9.7 vCPU-minutes."]}}